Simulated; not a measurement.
{"step": "Al(CH3CH(CH2)CH3)2(Cp)* → Al(CH3CH(CH2)CH3)(Cp)* + CH3CH(CH2)CH3*", "abbreviations": {"CH3CH(CH2)CH3": "isobutyl, C4H9", "Cp": "cyclopentadienyl, C5H5"}, "face": "IrAl(110)", "about": "Part of a network of reactions for the thermal atomic layer deposition of IrAl on itself. The slab was cut from the crystal at rev-vdW-DF2's lattice (a = 3.006 Å), and is 6.5 Å thick, with its lowest 50% of atoms held and Al and Ir outermost. In rev-vdW-DF2 it had the lowest surface energy, by only 1 to 3%, of 8 endings of 5 low-index faces that aren't polar, each in its smallest cell, at chemical potentials midway between those of the film's equilibria with its two neighbouring solids. In rev-vdW-DF2's tests of this slab with Cl, CO and an adatom, a finer k-mesh than the energies' moved an energy of adsorption by up to 0.04 eV (2.2%), a wider cell (where the site was the same) by 0.02 eV (1.0%), and more held layers by 0.08 eV (4.1%), where the percentages are of those energies' mean size.", "method": "Plane-wave PAW DFT in our DFT code. rev-vdW-DF2 made the structures and vibrations, from starts that learned potentials proposed, and r²SCAN+rVV10, optB88-vdW and RPBE are single points on those structures. optB88-vdW is close kin to rev-vdW-DF2, so their agreement shows little, and RPBE has no dispersion, so it binds large fragments too weakly. A star marks what is adsorbed. Each fragment is alone in its cell on a clean face, where a film that grows is crowded and rough. Energies are electronic, with no zero-point energy unless they say so. The slab is Al56Ir56, with its lowest 56 atoms held, in a cell of 1.79 nm² by 27.5 Å, with a dipole correction. Its k-mesh is 2×2 shifted for structures and 2×2 shifted for energies, which are extrapolated from a Gaussian smearing of 0.2 eV. Each energy had a search for lower electronic states. rev-vdW-DF2's also tested for a magnet, and the other methods have spin only where it found one. Wavenumbers are with the slab held still, so by the reduced mass the stretch of a bond to one of its atoms is too low, by up to about half where that atom is much the lighter. Reactants and products are each at their lowest found, and apart, from runs that aren't among those timed here. Free molecules and solids were relaxed in rev-vdW-DF2 too, in cells and meshes of their own, and each method has one cutoff for them and the slab. Atoms count as bonded within 1.22 times the sum of their covalent radii plus 0.1 Å, and hollows of different stacking aren't told apart.", "search": "The learned potential PET-MAD began 18 scans and 40 guesses with the bonds half made, and refined the lowest, which it also tried at 24 other places. Another learned potential climbed from 32 copies of the lowest tops. DFT tried 2 of the lowest paths, and a lower one may exist. Moves between sites and conformers are taken to be faster than the step. One calculator jumped between all these structures, which is the likely cause of any warning on its trajectory's energy.", "known_errors": ["Against 15 barriers of small molecules on Ru, Rh, Ir and NiAl, derived from measurements (three are those of functionals that match molecular beams, one of them RPBE), the mean absolute error was 0.41 eV (46% of the mean size) in rev-vdW-DF2, 0.50 (55%) in r²SCAN+rVV10, 0.35 (39%) in optB88-vdW and 0.16 (18%) in RPBE. On average rev-vdW-DF2 put the 7 from the gas 0.56 eV (77%) too low, the 5 splittings on the surface 0.29 eV (31%) too low and the 3 recombinations 0.28 eV (22%) too high. In rev-vdW-DF2, 29 differences between them of over 0.2 eV (0.87 on average) were 58% off, and 86% had the right sign. So rev-vdW-DF2 missed our pass mark (0.2 eV and 25%, with differences under 50% off and 85% right in sign). RPBE met it. Trends between faces are barely tested. No measured case had a halogen, a precursor or a large ligand, or was on Mo or a silicide.", "In all 26 whole reactions that were checked against tabulated enthalpies (of metal halides, carbonyls and RuO₄), all four methods put the way from the gaseous precursor to the film too far uphill, by a mean 1.6 to 1.9 eV a molecule (47% to 57% of the mean size). Their spread doesn't show this error, and how it's shared among the steps is unknown.", "A random 162 steps were searched again on PET-MAD alone, about three times as hard and from another seed. In rev-vdW-DF2 its top was over 0.1 eV lower (about 14% of a typical barrier) in 24, and that much higher in 11. Only 10 of the lower ones were converged saddles that lead to the products, and those were at most 0.5 eV lower.", "As a test of the program alone, VASP made r²SCAN+rVV10 single points on the same structures for 1099 steps of smaller fragments without spin. Its barriers differed from our DFT code's by a mean 0.004 eV (0.6% of their mean size), and by at most 0.03."], "outcome": "The top is a saddle that was converged on DFT's forces, with a negative curvature along its mode. DFT relaxations from its two sides gave the structures before and after it. Those could stop at 0.05 eV/Å, so either may be a shelf and no true minimum.", "top_above_the_reactants_eV": {"rev-vdW-DF2": 0.44, "r²SCAN+rVV10": 0.41, "optB88-vdW": 0.5, "RPBE": 0.32, "range": "0.18 eV, 43% of their mean size (0.09 eV without RPBE)"}, "top_above_the_free_molecule_eV": {"rev-vdW-DF2": -2.84, "r²SCAN+rVV10": -3.49, "optB88-vdW": -2.5, "RPBE": -0.44, "range": "3.05 eV, 132% of their mean size (0.99 eV without RPBE)", "signs": "agree"}, "reaction_energy_eV": {"rev-vdW-DF2": -0.4, "r²SCAN+rVV10": -0.38, "optB88-vdW": -0.4, "RPBE": -0.71, "range": "0.33 eV, 70% of their mean size (0.02 eV without RPBE)", "signs": "agree"}, "rates": {"about": "By transition-state theory, at kT/h over the highest in free energy of the top and the two sides, with no tunnelling, diffusion or count of equivalent paths. Where two fragments meet, a constant is per site, and is to be multiplied by both coverages. The adsorbate's atoms vibrate harmonically on a rigid slab, with imaginary modes and those under 50 cm⁻¹ raised to that, which understates the entropy of what is loosely bound.", "°C": [200, 300, 400], "forward": {"rev-vdW-DF2_zero_point_change_to_the_top_eV": -0.05, "rev-vdW-DF2_prefactor_over_the_top_at_300_°C_per_s": "7.7e+12", "log10_rate_constant_per_s": {"rev-vdW-DF2": [8.6, 9.4, 10.0], "r²SCAN+rVV10": [9.0, 9.7, 10.2], "optB88-vdW": [8.0, 8.9, 9.6], "RPBE": [9.9, 10.4, 10.8], "range": [1.9, 1.5, 1.2], "range_without_RPBE": [1.0, 0.8, 0.6]}}, "backward": {"rev-vdW-DF2_zero_point_change_to_the_top_eV": -0.04, "rev-vdW-DF2_prefactor_over_the_top_at_300_°C_per_s": "2.6e+12", "log10_rate_constant_per_s": {"rev-vdW-DF2": [3.8, 5.3, 6.4], "r²SCAN+rVV10": [4.4, 5.8, 6.8], "optB88-vdW": [3.2, 4.8, 6.0], "RPBE": [1.8, 3.7, 5.0], "range": [2.6, 2.1, 1.8], "range_without_RPBE": [1.2, 1.0, 0.8]}}, "from_the_gas": {"about": "Of an ideal gas that is trapped at every collision, and then either leaves or takes this step, on 15 sites a nm².", "collisions_per_site_and_s_at_10_Pa": [5600.0, 5100.0, 4700.0], "log10_chance_per_collision": {"rev-vdW-DF2": [0.0, 0.0, 0.0], "r²SCAN+rVV10": [0.0, 0.0, 0.0], "optB88-vdW": [0.0, 0.0, 0.0], "RPBE": [-3.7, -4.5, -5.1], "range": [3.7, 4.5, 5.1], "range_without_RPBE": [0.0, 0.0, 0.0]}}}, "in_rev-vdW-DF2": {"apart": {"Al(CH3CH(CH2)CH3)2(Cp)*": "Al to 1 Al and 2 Ir; C to 1 Ir (×5); C to 1 Al", "Al(CH3CH(CH2)CH3)(Cp)*": "Al to 2 Al and 2 Ir; C to 1 Ir (×4); C to 1 Al", "CH3CH(CH2)CH3*": "C to 1 Ir"}, "along_the_path": {"before": {"eV_against_the_top_on_the_structures_mesh": -0.35, "parting_Al1–C2_Å": 2.5, "bonded": "Al to 1 Al and 2 Ir; C to 1 Ir (×5); C to 1 Al"}, "top": {"eV_against_the_top_on_the_structures_mesh": 0.0, "parting_Al1–C2_Å": 3.64, "bonded": "Al to 1 Al and 2 Ir; C to 1 Al and 1 Ir; H to 1 Ir; C to 1 Ir (×4); C to 1 Al"}, "after": {"eV_against_the_top_on_the_structures_mesh": -0.77, "parting_Al1–C2_Å": 4.46, "bonded": "Al to 2 Al and 2 Ir; C to 1 Ir (×5); C to 1 Al"}}, "at_the_top": {"bonds_to_the_slab_Å": {"Al1–Ir(s)": [2.45, 2.7], "Al1–Al(s)": [2.57], "C2–Ir(s)": [2.4], "C2–Al(s)": [2.41], "H4–Ir(s)": [1.98], "C28–Ir(s)": [2.21], "C30–Ir(s)": [2.23], "C32–Ir(s)": [2.22], "C34–Ir(s)": [2.22], "C36–Al(s)": [2.3]}, "own_bonds_Å": {"C2–H4": 1.16, "C2–C5": 1.55, "C5–C7": 1.53, "C5–C11": 1.52, "Al1–C15": 1.98, "C15–C18": 1.54, "C18–C20": 1.53, "C18–C24": 1.53, "C28–C30": 1.45, "C30–C32": 1.5, "C32–C34": 1.45, "Al1–C36": 2.2, "C28–C36": 1.52, "C34–C36": 1.52}, "bader_charge_e": -0.09, "bader_charges_e": {"Al1": 2.05, "C2": -0.42, "C5": 0.04, "C7": 0.02, "C11": 0.02, "C15": -0.66, "C18": 0.08, "C20": 0.03, "C24": 0.01, "C28": -0.12, "C30": -0.16, "C32": -0.15, "C34": -0.13, "C36": -0.69}, "work_function_eV": {"clean": 5.18, "with_it": 4.34}, "d_band_centre_of_the_bonded_atoms_when_clean_eV": -1.7, "largest_move_of_a_slab_atom_Å": 0.2, "wavenumbers_cm-1": "41i 35 43 49 62 68 93 126 135 154 165 167 181 193 215 237 242 247 256 273 276 312 364 365 378 390 396 405 429 446 491 549 585 643 662 738 750 790 804 852 858 868 895 898 909 915 923 928 937 943 954 962 965 997 1001 1032 1035 1042 1062 1124 1142 1152 1153 1155 1156 1188 1215 1251 1271 1299 1301 1308 1322 1327 1345 1348 1364 1366 1368 1387 1424 1430 1432 1438 1442 1447 1449 1453 2373 2719 2859 2871 2891 2919 2919 2925 2931 2936 2947 2980 2984 2990 2994 2996 2997 3001 3012 3046 3050 3059 3068", "structure_Å": "Al1 0.00 0.00 1.87; C2 -3.46 -1.11 1.76; H3 -2.52 -1.27 2.32; H4 -3.87 -2.19 1.78; C5 -4.42 -0.24 2.61; H6 -5.19 0.27 1.98; C7 -5.21 -1.14 3.56; H8 -5.91 -0.55 4.17; H9 -5.80 -1.89 3.01; H10 -4.53 -1.68 4.25; C11 -3.70 0.87 3.37; H12 -4.43 1.50 3.91; H13 -3.00 0.45 4.11; H14 -3.14 1.53 2.69; C15 -0.24 0.66 3.72; H16 -0.84 1.59 3.71; H17 -0.84 -0.08 4.28; C18 1.07 0.93 4.50; H19 1.72 0.03 4.42; C20 0.79 1.15 5.98; H21 0.26 0.30 6.43; H22 0.15 2.05 6.12; H23 1.72 1.31 6.55; C24 1.84 2.11 3.91; H25 2.77 2.30 4.47; H26 1.23 3.03 3.96; H27 2.11 1.95 2.86; C28 2.57 -1.99 1.97; H29 3.21 -1.24 2.45; C30 2.97 -3.37 1.91; H31 3.89 -3.74 2.39; C32 1.73 -4.22 1.92; H33 1.73 -5.20 2.41; C34 0.59 -3.33 1.96; H35 -0.33 -3.65 2.44; C36 1.07 -1.90 2.18; H37 0.87 -1.66 3.25; Al(s) 0.74 -1.53 -0.06; Ir(s) -1.77 -0.70 -0.04; Ir(s) 0.75 1.09 -0.20; Al(s) -4.20 0.27 -0.07; Ir(s) -4.08 -2.40 -0.17; Ir(s) 3.19 -2.44 -0.10; Ir(s) 0.80 -4.14 -0.10"}}, "notes": ["Whatever has over nine atoms other than H is in a wider cell than the rest. Each energy is taken against its own cell's clean slab.", "No barrier was sought between the gas and its adsorbed state."], "doubts": ["Some of these results are doubtful; see the notes after them."], "notes_on_the_results": {"doubts": ["Al(CH3CH(CH2)CH3)2(Cp)* has a ring that lies on the slab, and holds its Al by only one carbon, so it's well on the way to splitting.", "Al(CH3CH(CH2)CH3)(Cp)* has a ring that lies on the slab, and holds its Al by only one carbon, so it's well on the way to splitting."]}, "run_times": ["a search for a fragment's poses with the learned potential PET-MAD (149 atoms): 1,536 s on 16 vCPUs (AMD EPYC).", "a search for a step's saddles with the learned potential PET-MAD (149 atoms): 3,919 s on 16 vCPUs (Intel Xeon).", "rev-vdW-DF2 search for a saddle and its ends in our DFT code, with the learned potential PET-MAD choosing the steps, 2 runs (149 atoms): 779 to 2,014 s each on 16 vCPUs (AMD EPYC, Intel Xeon).", "rev-vdW-DF2 relaxation of a slab in our DFT code (112 atoms): 81 s on 16 vCPUs (AMD EPYC).", "rev-vdW-DF2 single point on a slab in our DFT code, with a search for lower electronic states, 3 runs (112 to 149 atoms): 55 to 534 s each on 16 vCPUs (AMD EPYC).", "r²SCAN+rVV10 single point on a slab in our DFT code, with a search for lower electronic states, 2 runs (112 to 149 atoms): 202 to 958 s each on 16 vCPUs (AMD EPYC, Intel Xeon).", "optB88-vdW single point on a slab in our DFT code, with a search for lower electronic states, 2 runs (112 to 149 atoms): 63 to 88 s each on 16 vCPUs (AMD EPYC).", "RPBE single point on a slab in our DFT code, with a search for lower electronic states, 2 runs (112 to 149 atoms): 48 to 57 s each on 16 vCPUs (AMD EPYC).", "searches for saddles and their ends with a learned potential, and not DFT (149 atoms): 35 s on one shared H100.", "rev-vdW-DF2 force constants of an adsorbate by finite differences in our DFT code, 7 runs (149 atoms): 910 to 5,991 s each on 16 vCPUs (AMD EPYC, Intel Xeon)."]}